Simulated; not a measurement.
{"formula": "Cs2BeSe2", "space_group": "Cmmm", "property": "refractive index and optical absorption", "method": {"name": "r²SCAN+rVV10 by independent particles, moved to HSE06's gap, without excitons, local fields, phonons or spin–orbit coupling", "program": "dft", "known_error": "In our tests on 54 crystals with direct gaps over 1.2 eV, it missed the refractive index measured below the gap by 3% on average, while Abbe numbers were about a quarter too high, and absorption near the edge was often only half the measured."}, "notes": ["The onsets share the error of HSE06's gap. In our tests on 150 semiconductors to which it gave 1 to 4 eV, HSE06 missed the measured gap by 0.3 eV on average, and was up to about 1 eV too narrow in ionic ones.", "The remaining notes are on the crystal's structure and ground state.", "The gap in r²SCAN+rVV10 is typically 20 to 30% too narrow, by our tests."], "values": {"refractive_index_at_long_wavelengths": 1.95, "electronic_permittivity": 3.81, "refractive_index_at_589_nm": 2.03, "refractive_index_at_589_nm_by_polarisation": {"along a": 2.18, "along b": 1.95, "along c": 1.94}, "birefringence_at_long_wavelengths": 0.203, "birefringence_at_589_nm": 0.246, "abbe_number": 18, "onset_of_direct_absorption_at_1_per_μm_eV": 4.22, "onset_above_band_gap_eV": 0.55, "onset_of_direct_absorption_at_10_per_μm_eV": 4.46, "direct_absorption_at_589_nm_per_μm": 0, "efficiency_of_an_ideal_solar_cell_0.5_μm_thick_by_direct_absorption_percent": 0.0}, "structure": {"cell": {"a": 8.066, "b": 9.49, "c": 4.622}, "sites": [["Cs", "4i", 0, 0.2164, 0], ["Be", "2c", 0.5, 0, 0.5], ["Se", "4h", 0.2552, 0, 0.5]], "relaxed_in": "r²SCAN+rVV10", "starting_structure": "a calculated one, made by putting other elements into a structure from the Materials Project or the Crystallography Open Database and relaxing it with the learned potential PET-OMat"}, "ground_state": {"method": "r²SCAN+rVV10", "program": "dft", "energy_above_hull_meV_per_atom": 84, "magnetic_order": "none"}, "notes_on_the_results": {"notes": ["Every transition is moved up by 0.45 eV, which makes the least direct gap 3.67 eV, as in HSE06. That is also its band gap.", "The transition across r²SCAN+rVV10's least direct gap, at Γ, is forbidden or nearly so: its Kane energy 2|p|²/m is under 0.01 eV. The first transition at that point whose mean Kane energy is 1 eV or more lies 0.56 eV higher.", "Direct absorption that is under 1 per μm, but can still matter in a thick piece, begins at the least direct gap of 3.67 eV.", "Some polarisation reaches 1 per μm at 4.17 eV, and at 4.41 eV all of them do, a spread of 0.25 eV. By axis, it is first reached at 4.17 eV along a, 4.41 eV along b and 4.33 eV along c.", "Up to 11 eV, the mean ε₂, smoothed by 0.1 eV, has a peak of 6.8 at 5.4 eV.", "The remaining notes are on the crystal's structure and ground state.", "The crystal's relaxation began in space group Pbam with 10 atoms in the primitive cell, and ended within 0.03 Å of the higher symmetry of space group Cmmm.", "The crystal lies 84 meV per atom above another structure of this formula, one built by analogy with a form of Cs₂BeO₂, in space group P2_1/c."]}, "run_times": {"this_property": ["HSE06 single point with band energies (5 atoms, 36 k-points, bands at 5 k-points): 6 s on 16 vCPUs (Intel Xeon 6975P-C).", "r²SCAN+rVV10 single point with independent-particle optics (5 atoms, 90 k-points, 57 bands, k·p interpolation between the k-points): 29 s on 4 vCPUs (Intel Xeon).", "r²SCAN+rVV10 single point with independent-particle optics (5 atoms, 90 k-points, 1 k-point for the optics, 13 empty bands): 15 s on 4 vCPUs (Intel Xeon).", "Together these used 4.5 vCPU-minutes."]}}